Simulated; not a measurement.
{"formula": "Ba7MnFe6F34", "space_group": "C2/m", "property": "infrared spectrum", "method": {"name": "r²SCAN+U (U = 1.7 eV on Mn and 2.5 eV on Fe), from the harmonic vibrations at Γ and the Born charges, with those charges from Berry phases, and with the electronic permittivity in HSE06", "program": "dft", "known_error": "In our tests of r²SCAN on 200 measured infrared and Raman lines of 41 crystals, half of the frequencies were within 1.6% and nine in ten within 7%, soft ones worst, but no intensity was compared with a measurement; none of those tests was on a magnet."}, "notes": ["In our tests HSE06's electronic permittivity was 5% below the measured one in MnO, and 7 to 25% below PBEsol+U's in four oxides.", "By symmetry, the optical modes are 37Ag + 32Bg, seen in Raman spectra alone; and 33Au + 39Bu, seen in infrared spectra alone.", "Only a few kinds of bond are examined in naming a mode's motion, so it may also stretch others.", "The lines are at their harmonic, transverse frequencies. Stability away from Γ wasn't calculated. Intensities are areas, averaged over directions and for a mole of the formula as it's written. A relative one has the largest as 100, and is null where symmetry forbids the line. Brackets give the direction of the field that is absorbed. Only the main shares of the kinetic energy are given.", "The remaining notes are on the crystal's structure and ground state.", "In our tests on five chlorides and bromides, the gap in r²SCAN with a U was up to 1.5 eV too narrow. We have tested no fluoride, whose gap may be several eV too narrow.", "r²SCAN+U can choose the wrong magnetic order, or give one to a crystal that really has none."], "caution": "Some of these results are doubtful; see the notes after them.", "structure": {"cell": {"a": 17.111, "b": 11.378, "c": 7.706, "beta": 102.04}, "sites": [["Ba", "2a", 0, 0, 0], ["Ba", "4i", 0.2636, 0, 0.131], ["Ba", "8j", 0.1415, 0.2991, 0.2956], ["Mn", "2d", 0, 0.5, 0.5], ["Fe", "4i", 0.1744, 0, 0.541], ["Fe", "8j", 0.1098, 0.2424, 0.7987], ["F", "4i", 0.1135, 0, 0.3019], ["F", "4i", 0.2521, 0, 0.7634], ["F", "4i", 0.4317, 0, 0.6865], ["F", "8j", 0.0005, 0.2056, 0.7969], ["F", "8j", 0.0846, 0.362, 0.611], ["F", "8j", 0.1086, 0.1233, 0.6105], ["F", "8j", 0.1201, 0.3689, 0.9659], ["F", "8j", 0.1338, 0.1303, 0.9956], ["F", "8j", 0.2215, 0.2603, 0.8042], ["F", "8j", 0.2392, 0.1181, 0.4558]], "relaxed_in": "r²SCAN+U (U = 1.7 eV on Mn and 2.5 eV on Fe)", "starting_structure": "a calculated one from the Materials Project"}, "values": {"infrared_active_lines": 72, "strongest_line_cm-1": 444, "its_intensity_km_per_mol": 1757, "total_intensity_km_per_mol": 13904, "highest_polar_longitudinal_frequency_cm-1": 584, "lines": [{"frequency_cm-1": 27, "symmetry": "Au (∥ b)", "relative_intensity": 3, "raman_active": false, "kinetic_energy": "F 52%, Ba 42%"}, {"frequency_cm-1": 33, "symmetry": "Bg", "relative_intensity": null, "raman_active": true, "kinetic_energy": "F 60%, Ba 38%"}, {"frequency_cm-1": 50, "symmetry": "Bg", "relative_intensity": null, "raman_active": true, "kinetic_energy": "Ba 51%, F 46%"}, {"frequency_cm-1": 52, "symmetry": "Ag", "relative_intensity": null, "raman_active": true, "kinetic_energy": "Ba 64%, F 25%"}, {"frequency_cm-1": 59, "symmetry": "Ag", "relative_intensity": null, "raman_active": true, "kinetic_energy": "Ba 42%, F 38%, Fe 20%"}, {"frequency_cm-1": 60, "symmetry": "Au (∥ b)", "relative_intensity": 0, "raman_active": false, "kinetic_energy": "F 60%, Ba 33%"}, {"frequency_cm-1": 63, "symmetry": "Ag", "relative_intensity": null, "raman_active": true, "kinetic_energy": "Ba 85%"}, {"frequency_cm-1": 65, "symmetry": "Bu (⊥ b)", "relative_intensity": 3, "raman_active": false, "kinetic_energy": "Ba 68%, F 28%"}, {"frequency_cm-1": 66, "symmetry": "Bu (⊥ b)", "relative_intensity": 10, "raman_active": false, "kinetic_energy": "Ba 64%, F 31%"}, {"frequency_cm-1": 67, "symmetry": "Au (∥ b)", "relative_intensity": 0, "raman_active": false, "kinetic_energy": "Ba 55%, F 35%"}, {"frequency_cm-1": 69, "symmetry": "Bg", "relative_intensity": null, "raman_active": true, "kinetic_energy": "Ba 46%, F 41%"}, {"frequency_cm-1": 72, "symmetry": "Bu (⊥ b)", "relative_intensity": 4, "raman_active": false, "kinetic_energy": "Ba 64%, F 24%"}, {"frequency_cm-1": 74, "symmetry": "Bg", "relative_intensity": null, "raman_active": true, "kinetic_energy": "Ba 74%, F 21%"}, {"frequency_cm-1": 74, "symmetry": "Au (∥ b)", "relative_intensity": 0, "raman_active": false, "kinetic_energy": "Ba 53%, F 37%"}, {"frequency_cm-1": 80, "symmetry": "Ag", "relative_intensity": null, "raman_active": true, "kinetic_energy": "Ba 79%"}, {"frequency_cm-1": 84, "symmetry": "Bu (⊥ b)", "relative_intensity": 0, "raman_active": false, "kinetic_energy": "Ba 69%, F 21%"}, {"frequency_cm-1": 86, "symmetry": "Bg", "relative_intensity": null, "raman_active": true, "kinetic_energy": "F 57%, Fe 29%"}, {"frequency_cm-1": 89, "symmetry": "Ag", "relative_intensity": null, "raman_active": true, "kinetic_energy": "Ba 55%, F 37%"}, {"frequency_cm-1": 90, "symmetry": "Bu (⊥ b)", "relative_intensity": 1, "raman_active": false, "kinetic_energy": "Ba 53%, F 35%"}, {"frequency_cm-1": 95, "symmetry": "Au (∥ b)", "relative_intensity": 5, "raman_active": false, "kinetic_energy": "F 70%, Ba 24%"}, {"frequency_cm-1": 96, "symmetry": "Ag", "relative_intensity": null, "raman_active": true, "kinetic_energy": "F 73%, Fe 15%"}, {"frequency_cm-1": 97, "symmetry": "Bu (⊥ b)", "relative_intensity": 12, "raman_active": false, "kinetic_energy": "Ba 49%, F 29%"}, {"frequency_cm-1": 100, "symmetry": "Bg", "relative_intensity": null, "raman_active": true, "kinetic_energy": "F 59%, Ba 27%"}, {"frequency_cm-1": 104, "symmetry": "Bu (⊥ b)", "relative_intensity": 4, "raman_active": false, "kinetic_energy": "F 62%, Ba 16%, Fe 15%"}, {"frequency_cm-1": 105, "symmetry": "Bu (⊥ b)", "relative_intensity": 2, "raman_active": false, "kinetic_energy": "F 57%, Ba 30%"}, {"frequency_cm-1": 106, "symmetry": "Bg", "relative_intensity": null, "raman_active": true, "kinetic_energy": "F 52%, Ba 43%"}, {"frequency_cm-1": 107, "symmetry": "Au (∥ b)", "relative_intensity": 0, "raman_active": false, "kinetic_energy": "Ba 76%, F 18%"}, {"frequency_cm-1": 109, "symmetry": "Ag", "relative_intensity": null, "raman_active": true, "kinetic_energy": "Ba 46%, F 45%"}, {"frequency_cm-1": 110, "symmetry": "Au (∥ b)", "relative_intensity": 20, "raman_active": false, "kinetic_energy": "Ba 55%, F 33%"}, {"frequency_cm-1": 113, "symmetry": "Au (∥ b)", "relative_intensity": 0, "raman_active": false, "kinetic_energy": "F 52%, Ba 29%, Fe 19%"}, {"frequency_cm-1": 121, "symmetry": "Ag", "relative_intensity": null, "raman_active": true, "kinetic_energy": "F 60%, Ba 27%"}, {"frequency_cm-1": 122, "symmetry": "Bg", "relative_intensity": null, "raman_active": true, "kinetic_energy": "F 78%"}, {"frequency_cm-1": 125, "symmetry": "Bu (⊥ b)", "relative_intensity": 0, "raman_active": false, "kinetic_energy": "Ba 47%, F 35%"}, {"frequency_cm-1": 126, "symmetry": "Bu (⊥ b)", "relative_intensity": 15, "raman_active": false, "kinetic_energy": "F 71%, Ba 22%"}, {"frequency_cm-1": 127, "symmetry": "Bg", "relative_intensity": null, "raman_active": true, "kinetic_energy": "F 80%, Ba 18%"}, {"frequency_cm-1": 128, "symmetry": "Ag", "relative_intensity": null, "raman_active": true, "kinetic_energy": "F 78%"}, {"frequency_cm-1": 130, "symmetry": "Au (∥ b)", "relative_intensity": 0, "raman_active": false, "kinetic_energy": "F 85%"}, {"frequency_cm-1": 135, "symmetry": "Bu (⊥ b)", "relative_intensity": 0, "raman_active": false, "kinetic_energy": "F 61%, Ba 26%"}, {"frequency_cm-1": 135, "symmetry": "Au (∥ b)", "relative_intensity": 0, "raman_active": false, "kinetic_energy": "F 74%"}, {"frequency_cm-1": 135, "symmetry": "Bg", "relative_intensity": null, "raman_active": true, "kinetic_energy": "F 81%, Ba 17%"}, {"frequency_cm-1": 140, "symmetry": "Au (∥ b)", "relative_intensity": 0, "raman_active": false, "kinetic_energy": "F 66%, Mn 21%"}, {"frequency_cm-1": 142, "symmetry": "Bu (⊥ b)", "relative_intensity": 6, "raman_active": false, "kinetic_energy": "F 72%, Ba 16%"}, {"frequency_cm-1": 142, "symmetry": "Ag", "relative_intensity": null, "raman_active": true, "kinetic_energy": "F 69%, Ba 18%"}, {"frequency_cm-1": 147, "symmetry": "Ag", "relative_intensity": null, "raman_active": true, "kinetic_energy": "F 70%, Ba 18%"}, {"frequency_cm-1": 150, "symmetry": "Bg", "relative_intensity": null, "raman_active": true, "kinetic_energy": "F 64%, Ba 19%, Fe 17%"}, {"frequency_cm-1": 151, "symmetry": "Au (∥ b)", "relative_intensity": 12, "raman_active": false, "kinetic_energy": "F 71%, Ba 19%"}, {"frequency_cm-1": 152, "symmetry": "Bg", "relative_intensity": null, "raman_active": true, "kinetic_energy": "F 84%"}, {"frequency_cm-1": 153, "symmetry": "Bu (⊥ b)", "relative_intensity": 6, "raman_active": false, "kinetic_energy": "F 68%"}, {"frequency_cm-1": 155, "symmetry": "Ag", "relative_intensity": null, "raman_active": true, "kinetic_energy": "F 86%"}, {"frequency_cm-1": 161, "symmetry": "Bg", "relative_intensity": null, "raman_active": true, "kinetic_energy": "F 84%"}, {"frequency_cm-1": 162, "symmetry": "Au (∥ b)", "relative_intensity": 3, "raman_active": false, "kinetic_energy": "F 76%"}, {"frequency_cm-1": 162, "symmetry": "Bu (⊥ b)", "relative_intensity": 6, "raman_active": false, "kinetic_energy": "F 67%, Fe 21%"}, {"frequency_cm-1": 168, "symmetry": "Bu (⊥ b)", "relative_intensity": 6, "raman_active": false, "kinetic_energy": "F 85%"}, {"frequency_cm-1": 169, "symmetry": "Au (∥ b)", "relative_intensity": 0, "raman_active": false, "kinetic_energy": "F 95%"}, {"frequency_cm-1": 171, "symmetry": "Ag", "relative_intensity": null, "raman_active": true, "kinetic_energy": "F 87%"}, {"frequency_cm-1": 172, "symmetry": "Au (∥ b)", "relative_intensity": 1, "raman_active": false, "kinetic_energy": "F 87%"}, {"frequency_cm-1": 173, "symmetry": "Bu (⊥ b)", "relative_intensity": 14, "raman_active": false, "kinetic_energy": "F 74%"}, {"frequency_cm-1": 173, "symmetry": "Ag", "relative_intensity": null, "raman_active": true, "kinetic_energy": "F 80%, Fe 17%"}, {"frequency_cm-1": 175, "symmetry": "Bg", "relative_intensity": null, "raman_active": true, "kinetic_energy": "F 89%"}, {"frequency_cm-1": 175, "symmetry": "Ag", "relative_intensity": null, "raman_active": true, "kinetic_energy": "F 83%"}, {"frequency_cm-1": 179, "symmetry": "Bu (⊥ b)", "relative_intensity": 0, "raman_active": false, "kinetic_energy": "F 71%, Fe 16%"}, {"frequency_cm-1": 180, "symmetry": "Ag", "relative_intensity": null, "raman_active": true, "kinetic_energy": "F 91%"}, {"frequency_cm-1": 181, "symmetry": "Bu (⊥ b)", "relative_intensity": 4, "raman_active": false, "kinetic_energy": "F 67%, Mn 15%"}, {"frequency_cm-1": 182, "symmetry": "Bg", "relative_intensity": null, "raman_active": true, "kinetic_energy": "F 77%"}, {"frequency_cm-1": 187, "symmetry": "Ag", "relative_intensity": null, "raman_active": true, "kinetic_energy": "F 72%, Fe 21%"}, {"frequency_cm-1": 191, "symmetry": "Bg", "relative_intensity": null, "raman_active": true, "kinetic_energy": "F 95%"}, {"frequency_cm-1": 192, "symmetry": "Bu (⊥ b)", "relative_intensity": 15, "raman_active": false, "kinetic_energy": "F 77%"}, {"frequency_cm-1": 193, "symmetry": "Au (∥ b)", "relative_intensity": 0, "raman_active": false, "kinetic_energy": "F 59%, Mn 31%"}, {"frequency_cm-1": 201, "symmetry": "Au (∥ b)", "relative_intensity": 4, "raman_active": false, "kinetic_energy": "F 97%"}, {"frequency_cm-1": 208, "symmetry": "Ag", "relative_intensity": null, "raman_active": true, "kinetic_energy": "F 90%"}, {"frequency_cm-1": 209, "symmetry": "Bu (⊥ b)", "relative_intensity": 7, "raman_active": false, "kinetic_energy": "F 81%"}, {"frequency_cm-1": 217, "symmetry": "Bu (⊥ b)", "relative_intensity": 11, "raman_active": false, "kinetic_energy": "F 70%, Mn 22%"}, {"frequency_cm-1": 224, "symmetry": "Ag", "relative_intensity": null, "raman_active": true, "kinetic_energy": "F 87%"}, {"frequency_cm-1": 229, "symmetry": "Bg", "relative_intensity": null, "raman_active": true, "kinetic_energy": "F 77%, Fe 22%"}, {"frequency_cm-1": 230, "symmetry": "Au (∥ b)", "relative_intensity": 57, "raman_active": false, "kinetic_energy": "F 73%, Fe 25%"}, {"frequency_cm-1": 234, "symmetry": "Bg", "relative_intensity": null, "raman_active": true, "kinetic_energy": "F 89%"}, {"frequency_cm-1": 238, "symmetry": "Au (∥ b)", "relative_intensity": 0, "raman_active": false, "kinetic_energy": "F 78%, Fe 18%"}, {"frequency_cm-1": 249, "symmetry": "Bu (⊥ b)", "relative_intensity": 20, "raman_active": false, "kinetic_energy": "F 84%"}, {"frequency_cm-1": 250, "symmetry": "Bg", "relative_intensity": null, "raman_active": true, "kinetic_energy": "F 78%, Fe 19%"}, {"frequency_cm-1": 250, "symmetry": "Ag", "relative_intensity": null, "raman_active": true, "kinetic_energy": "F 82%, Fe 17%"}, {"frequency_cm-1": 257, "symmetry": "Au (∥ b)", "relative_intensity": 2, "raman_active": false, "kinetic_energy": "F 89%"}, {"frequency_cm-1": 259, "symmetry": "Bg", "relative_intensity": null, "raman_active": true, "kinetic_energy": "F 95%"}, {"frequency_cm-1": 260, "symmetry": "Bu (⊥ b)", "relative_intensity": 16, "raman_active": false, "kinetic_energy": "F 60%, Fe 34%"}, {"frequency_cm-1": 263, "symmetry": "Au (∥ b)", "relative_intensity": 11, "raman_active": false, "kinetic_energy": "F 88%"}, {"frequency_cm-1": 268, "symmetry": "Au (∥ b)", "relative_intensity": 0, "raman_active": false, "kinetic_energy": "F 84%"}, {"frequency_cm-1": 270, "symmetry": "Ag", "relative_intensity": null, "raman_active": true, "kinetic_energy": "F 88%"}, {"frequency_cm-1": 272, "symmetry": "Bu (⊥ b)", "relative_intensity": 5, "raman_active": false, "kinetic_energy": "F 92%"}, {"frequency_cm-1": 273, "symmetry": "Bg", "relative_intensity": null, "raman_active": true, "kinetic_energy": "F 95%"}, {"frequency_cm-1": 275, "symmetry": "Ag", "relative_intensity": null, "raman_active": true, "kinetic_energy": "F 85%"}, {"frequency_cm-1": 278, "symmetry": "Bg", "relative_intensity": null, "raman_active": true, "kinetic_energy": "F 87%"}, {"frequency_cm-1": 279, "symmetry": "Bu (⊥ b)", "relative_intensity": 8, "raman_active": false, "kinetic_energy": "F 94%"}, {"frequency_cm-1": 284, "symmetry": "Ag", "relative_intensity": null, "raman_active": true, "kinetic_energy": "F 87%"}, {"frequency_cm-1": 287, "symmetry": "Au (∥ b)", "relative_intensity": 3, "raman_active": false, "kinetic_energy": "F 89%"}, {"frequency_cm-1": 289, "symmetry": "Au (∥ b)", "relative_intensity": 0, "raman_active": false, "kinetic_energy": "F 86%"}, {"frequency_cm-1": 294, "symmetry": "Ag", "relative_intensity": null, "raman_active": true, "kinetic_energy": "F 88%"}, {"frequency_cm-1": 295, "symmetry": "Bu (⊥ b)", "relative_intensity": 8, "raman_active": false, "kinetic_energy": "F 78%, Fe 20%"}, {"frequency_cm-1": 296, "symmetry": "Bg", "relative_intensity": null, "raman_active": true, "kinetic_energy": "F 76%, Fe 24%"}, {"frequency_cm-1": 304, "symmetry": "Bg", "relative_intensity": null, "raman_active": true, "kinetic_energy": "F 91%"}, {"frequency_cm-1": 305, "symmetry": "Au (∥ b)", "relative_intensity": 10, "raman_active": false, "kinetic_energy": "F 68%, Fe 27%"}, {"frequency_cm-1": 308, "symmetry": "Bu (⊥ b)", "relative_intensity": 8, "raman_active": false, "kinetic_energy": "F 80%, Fe 17%"}, {"frequency_cm-1": 311, "symmetry": "Ag", "relative_intensity": null, "raman_active": true, "kinetic_energy": "F 86%"}, {"frequency_cm-1": 317, "symmetry": "Bg", "relative_intensity": null, "raman_active": true, "kinetic_energy": "F 69%, Fe 30%"}, {"frequency_cm-1": 317, "symmetry": "Bu (⊥ b)", "relative_intensity": 2, "raman_active": false, "kinetic_energy": "F 88%"}, {"frequency_cm-1": 322, "symmetry": "Ag", "relative_intensity": null, "raman_active": true, "kinetic_energy": "F 93%"}, {"frequency_cm-1": 326, "symmetry": "Ag", "relative_intensity": null, "raman_active": true, "kinetic_energy": "F 82%, Fe 18%"}, {"frequency_cm-1": 327, "symmetry": "Au (∥ b)", "relative_intensity": 2, "raman_active": false, "kinetic_energy": "F 76%, Fe 21%"}, {"frequency_cm-1": 329, "symmetry": "Bu (⊥ b)", "relative_intensity": 9, "raman_active": false, "kinetic_energy": "F 70%, Fe 29%"}, {"frequency_cm-1": 345, "symmetry": "Ag", "relative_intensity": null, "raman_active": true, "kinetic_energy": "F 81%, Fe 18%"}, {"frequency_cm-1": 373, "symmetry": "Bg", "relative_intensity": null, "raman_active": true, "kinetic_energy": "F 98%", "motion": "stretches Fe–F"}, {"frequency_cm-1": 375, "symmetry": "Au (∥ b)", "relative_intensity": 3, "raman_active": false, "kinetic_energy": "F 98%", "motion": "stretches Fe–F"}, {"frequency_cm-1": 377, "symmetry": "Bu (⊥ b)", "relative_intensity": 5, "raman_active": false, "kinetic_energy": "F 97%", "motion": "stretches Fe–F"}, {"frequency_cm-1": 389, "symmetry": "Ag", "relative_intensity": null, "raman_active": true, "kinetic_energy": "F 94%", "motion": "stretches Fe–F"}, {"frequency_cm-1": 398, "symmetry": "Bg", "relative_intensity": null, "raman_active": true, "kinetic_energy": "F 96%", "motion": "stretches Fe–F"}, {"frequency_cm-1": 404, "symmetry": "Bu (⊥ b)", "relative_intensity": 2, "raman_active": false, "kinetic_energy": "F 89%", "motion": "stretches Fe–F"}, {"frequency_cm-1": 406, "symmetry": "Ag", "relative_intensity": null, "raman_active": true, "kinetic_energy": "F 97%", "motion": "stretches Fe–F"}, {"frequency_cm-1": 409, "symmetry": "Bu (⊥ b)", "relative_intensity": 22, "raman_active": false, "kinetic_energy": "F 69%, Mn 29%", "motion": "stretches Mn–F"}, {"frequency_cm-1": 410, "symmetry": "Au (∥ b)", "relative_intensity": 0, "raman_active": false, "kinetic_energy": "F 96%", "motion": "stretches Fe–F"}, {"frequency_cm-1": 429, "symmetry": "Bg", "relative_intensity": null, "raman_active": true, "kinetic_energy": "F 72%, Fe 28%", "motion": "stretches Fe–F"}, {"frequency_cm-1": 434, "symmetry": "Au (∥ b)", "relative_intensity": 38, "raman_active": false, "kinetic_energy": "F 72%, Fe 27%", "motion": "stretches Fe–F"}, {"frequency_cm-1": 440, "symmetry": "Ag", "relative_intensity": null, "raman_active": true, "kinetic_energy": "F 79%, Fe 21%", "motion": "stretches Fe–F"}, {"frequency_cm-1": 443, "symmetry": "Au (∥ b)", "relative_intensity": 0, "raman_active": false, "kinetic_energy": "F 69%, Fe 31%", "motion": "stretches Fe–F"}, {"frequency_cm-1": 444, "symmetry": "Bu (⊥ b)", "relative_intensity": 100, "raman_active": false, "kinetic_energy": "F 73%, Fe 26%", "motion": "stretches Fe–F"}, {"frequency_cm-1": 454, "symmetry": "Bg", "relative_intensity": null, "raman_active": true, "kinetic_energy": "F 71%, Fe 29%", "motion": "stretches Fe–F"}, {"frequency_cm-1": 458, "symmetry": "Bu (⊥ b)", "relative_intensity": 26, "raman_active": false, "kinetic_energy": "F 78%, Fe 22%", "motion": "stretches Fe–F"}, {"frequency_cm-1": 467, "symmetry": "Bg", "relative_intensity": null, "raman_active": true, "kinetic_energy": "F 77%, Fe 23%", "motion": "stretches Fe–F"}, {"frequency_cm-1": 469, "symmetry": "Ag", "relative_intensity": null, "raman_active": true, "kinetic_energy": "F 73%, Fe 27%", "motion": "stretches Fe–F"}, {"frequency_cm-1": 470, "symmetry": "Au (∥ b)", "relative_intensity": 75, "raman_active": false, "kinetic_energy": "F 76%, Fe 24%", "motion": "stretches Fe–F"}, {"frequency_cm-1": 478, "symmetry": "Bu (⊥ b)", "relative_intensity": 85, "raman_active": false, "kinetic_energy": "F 74%, Fe 26%", "motion": "stretches Fe–F"}, {"frequency_cm-1": 482, "symmetry": "Bu (⊥ b)", "relative_intensity": 47, "raman_active": false, "kinetic_energy": "F 71%, Fe 28%", "motion": "stretches Fe–F"}, {"frequency_cm-1": 483, "symmetry": "Ag", "relative_intensity": null, "raman_active": true, "kinetic_energy": "F 75%, Fe 25%", "motion": "stretches Fe–F"}, {"frequency_cm-1": 494, "symmetry": "Ag", "relative_intensity": null, "raman_active": true, "kinetic_energy": "F 72%, Fe 28%", "motion": "stretches Fe–F"}, {"frequency_cm-1": 507, "symmetry": "Bu (⊥ b)", "relative_intensity": 28, "raman_active": false, "kinetic_energy": "F 69%, Fe 30%", "motion": "stretches Fe–F"}, {"frequency_cm-1": 510, "symmetry": "Au (∥ b)", "relative_intensity": 4, "raman_active": false, "kinetic_energy": "F 69%, Fe 31%", "motion": "stretches Fe–F"}, {"frequency_cm-1": 523, "symmetry": "Ag", "relative_intensity": null, "raman_active": true, "kinetic_energy": "F 69%, Fe 30%", "motion": "stretches Fe–F"}, {"frequency_cm-1": 525, "symmetry": "Bg", "relative_intensity": null, "raman_active": true, "kinetic_energy": "F 75%, Fe 24%", "motion": "stretches Fe–F"}, {"frequency_cm-1": 538, "symmetry": "Bu (⊥ b)", "relative_intensity": 0, "raman_active": false, "kinetic_energy": "F 87%", "motion": "stretches Fe–F"}, {"frequency_cm-1": 547, "symmetry": "Ag", "relative_intensity": null, "raman_active": true, "kinetic_energy": "F 81%, Fe 19%", "motion": "stretches Fe–F"}, {"frequency_cm-1": 548, "symmetry": "Bg", "relative_intensity": null, "raman_active": true, "kinetic_energy": "F 85%", "motion": "stretches Fe–F"}, {"frequency_cm-1": 549, "symmetry": "Au (∥ b)", "relative_intensity": 4, "raman_active": false, "kinetic_energy": "F 90%", "motion": "stretches Fe–F"}, {"frequency_cm-1": 560, "symmetry": "Ag", "relative_intensity": null, "raman_active": true, "kinetic_energy": "F 97%", "motion": "stretches Fe–F"}, {"frequency_cm-1": 562, "symmetry": "Bu (⊥ b)", "relative_intensity": 5, "raman_active": false, "kinetic_energy": "F 96%", "motion": "stretches Fe–F"}]}, "ground_state": {"method": "r²SCAN+U", "program": "dft", "energy_above_hull_meV_per_atom": 0, "magnetic_order": "ferrimagnetic", "kind_of_order_is_decided_in_this_method": false}, "notes_on_the_results": {"notes": ["The second strongest line, at 478 cm⁻¹, is 85% as strong as the strongest, so a small error could make them change places.", "The Born charges, as means over directions and each element's atoms, are 2.69 for Ba, 2.37 for Mn, 3.36 for Fe and −1.22 for F. A line's dipole needn't follow from the mean Born charges, since their principal values run from −2.18 to −0.65 for F.", "The remaining notes are on the crystal's structure and ground state.", "The magnetic order is undecided, since the lowest states are too close to rank with confidence."]}, "run_times": {"this_property": ["r²SCAN+U finite-difference Γ-point phonons with their ground state (48 atoms, 30 k-points, spin-polarised): 2.5 h on 16 vCPUs (AMD EPYC).", "r²SCAN+U single point with Berry-phase polarisation, 79 runs (48 atoms, 36 k-points, spin-polarised): 5.5 to 15 min each on 16 vCPUs (AMD EPYC), summing to 14 h.", "HSE06 single point (48 atoms, 9 k-points, spin-polarised): 97 s on 16 vCPUs (AMD EPYC).", "HSE06 DFPT permittivity and Born charges with their ground state (48 atoms, 9 k-points, spin-polarised): 83 min on 32 vCPUs (AMD EPYC).", "Together these used 308 vCPU-hours."]}}